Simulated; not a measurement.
{"formula": "HfZrO4", "space_group": "P-1", "property": "point defect", "of": {"defect": "F on O's site", "site": ["O", "2i", 0.429, 0.1673, 0.3436]}, "method": {"name": "r²SCAN supercell at one k-point, searched from several starting structures in PBEsol, corrected for its size, and set against HSE06's band edges, with the energies of the states that are stable or nearly so from a larger supercell of 144 atoms", "program": "VASP 6.6.1, with our DFT code for the band edges and the permittivity, and pydefect 0.10.1 for the correction", "known_error": "Twenty donors' levels were 0.15 eV from measured ones on average, but the seven deeper than 0.1 eV were 0.4 off and the worst 1.4; formation energies were 0.5 eV off for Schottky and Frenkel pairs, nearly all in halides, and a like calculation of neutral oxygen vacancies was 0.8 eV off; those tests had no larger supercell."}, "notes": ["Only the nearest neighbours are listed, so longer bonds may be left out. An element's sites are numbered in the order in which the structure lists them. HSE06 often makes so wide a gap too narrow, by a few tenths of an eV or, in the widest, by over 2 eV, so levels may lie further from one edge or both than is given, and one just inside the true gap may be missed. The edges' error also passes into the formation energies of charged states, and of those with a shallow or localised carrier.", "The remaining notes are on the crystal's structure and ground state.", "The gap in r²SCAN is typically 20 to 30% too narrow, by our tests."], "values": {"host_band_gap_eV": 5.38, "stable_charges": [1, 0], "further_charges_may_be_stable": true, "transition_levels": [{"charges": "+1/0", "above_valence_band_eV": 4.88, "below_conduction_band_eV": 0.5, "kind": "electron localised at the defect"}], "formation_energy_with_fermi_level_at_valence_band_top_eV": {"+1": -4.25, "0": 0.63}, "formation_energy_with_fermi_level_in_mid_gap_eV": -1.56, "growth_for_these_energies": {"favours_the_defect": "most", "chemical_potentials_from_elements_at_0_K_eV": {"F": -4.96, "O": -5.42}, "in_equilibrium_with": ["solid HfO₂ from the Materials Project", "solid ZrF₄ from the Materials Project", "solid ZrO (structure by analogy)"]}, "unpaired_electrons": {"+1": 0, "0": 1}, "capture_of_a_carrier": {"charge_before": 0, "captures": "hole", "zero_phonon_line_eV": 4.88, "relaxation_energy_eV": 0.7, "mean_phonon_energy_meV": 71, "huang_rhys_factor": 9.9, "classical_barrier_to_nonradiative_capture_eV": 6.19, "emission_peak_if_radiative_eV": 4.17, "emission_width_at_300_K_eV": 0.56}}, "structure": {"cell": {"a": 5.134, "b": 5.204, "c": 5.313, "alpha": 89.89, "beta": 80.57, "gamma": 89.85}, "sites": [["Hf", "2i", 0.223, 0.4588, 0.2084], ["Zr", "2i", 0.2246, 0.0427, 0.7095], ["O", "2i", 0.0505, 0.7553, 0.9783], ["O", "2i", 0.052, 0.7404, 0.4781], ["O", "2i", 0.429, 0.1673, 0.3436], ["O", "2i", 0.4319, 0.3343, 0.8448]], "relaxed_in": "r²SCAN", "starting_structure": "an ordered model of a disordered alloy, made by putting other elements into a structure from the Materials Project or the Crystallography Open Database and relaxing it with the learned potential PET-OMat"}, "ground_state": {"method": "r²SCAN", "program": "our DFT code", "energy_above_hull_meV_per_atom": 0, "magnetic_order": "none"}, "notes_on_the_results": {"notes": ["Charges from +1 to −1 were calculated, in a supercell of 72 atoms whose images lie 9.5 Å apart. There, at one mean-value k-point, away from Γ, VASP relaxed 53 defect structures with PBEsol, and then, with r²SCAN, the best at each charge that the defect held. A relaxation stops, often at its first step in the second functional, once it is predicted to gain under 4 meV more in the first or 8 meV in the second, and that gain is counted. One that runs out of steps may have up to 50 meV left. The size correction (after Kumagai and Oba) uses a static permittivity of 16 to 21 by axis. Each of three sites of O had its own search through the charges. The numbers here are for the site O3, on which the defect costs least in r²SCAN, to within 0.05 eV, at a charge of 0. Of the four sites that O has, only three were calculated.", "Aligned by the mean electrostatic potential, HSE06's valence-band top lies 0.69 eV below r²SCAN's, and its conduction-band bottom 0.40 eV above r²SCAN's, whose gap is 4.29 eV with the supercell's settings. These values leave out spin–orbit coupling, which hardly changes the ground state's gap. Unless it is said below, a deep level stays put while those edges move, so its depth changes by that edge's shift.", "With r²SCAN, VASP also relaxed the states that are stable or nearly so in a larger supercell, of 144 atoms whose images lie 12.4 Å apart, and corrected them likewise. That changed their energies by 0.00 eV at +1 and +0.01 eV at 0 with the electron trapped. The results include those changes, while the structures, the relaxation that follows a capture and any other state's energy are the first cell's. Counting from the valence-band top, the first cell alone gave (+1/0) at 4.87 eV.", "At the level (+1/0) the electron is localised on a single Zr (one with 1 F and 6 O neighbours). Its energy is taken from the orbital that it fills, in the distorted cell with that orbital empty, since r²SCAN would spread it out, and moves with the conduction-band bottom from r²SCAN to HSE06. It isn't known whether the defect can turn negative, since no starting structure put a second electron into the first one's distortion.", "At a charge of +1, it has 1 Hf at 2.17 Å, 2 Zr at 2.18 to 2.30 Å and 2 O at 2.49 to 2.58 Å, where O had 1 Hf at 2.04 Å, 2 Zr at 2.06 to 2.15 Å and 2 O at 2.54 to 2.59 Å. At a charge of 0 the defect has the localised electron. 57% of its orbital is on one Zr, with 9% on another Zr nearby. The first Zr's 6 bonds to O, of 2.05 to 2.25 Å, change by between −0.01 and +0.10 Å, and its bond to F, of 2.18 Å, lengthens by 0.03 Å.", "At a charge of 0 the defect can capture a hole from the valence-band top, which frees 4.88 eV. The atoms then move, by 1.4 amu^½ Å in mass-weighted distance, and give 0.70 eV to phonons, so the emission peaks at 4.17 eV. Of that relaxation, 0.30 eV is the correction for the cell's size, mostly for the ions' polarisation beyond it. The motion and its forces are only those within the cell. By the forces that set off that motion, the phonons' mean energy is 71 meV, and so the Huang–Rhys factor is 9.9. That makes the band 0.53 eV wide at half its height in the cold, and 0.56 eV at 300 K. The two states' parabolas cross 6.2 eV up, which is the classical barrier to capture without light. Any error in HSE06's gap passes into these energies. Stiff modes rule the phonons' mean energy, so the Huang–Rhys factor is a lower bound. The hole is taken from its band's edge, though by this method it first traps itself in this crystal, by 0.35 eV, which would lower the zero-phonon line by as much. In our tests in GaN, this method's emission peaks were 0.15 to 0.9 eV too low.", "The levels on the other sites are only for information, and are from r²SCAN's energies in the first supercell, counted from HSE06's valence-band top. On O2 it costs 0.40 eV more in mid-gap, and has (+1/0) at 4.95 eV; (0/−2) unsettled at 5.31 eV. On O1 it costs 0.52 eV more in mid-gap, and has (+1/0) at 4.92 eV.", "By this method an electron also traps itself in the perfect crystal, by 0.17 eV, so no more than the rest of its depth binds it to the defect.", "F₂ and O₂ are taken as no richer than at 1000 K and 1 bar, and all else is at 0 K. With the Fermi level less than 4.25 eV above the valence-band top its energy is below zero, so it would form until it had pushed the Fermi level back."]}, "run_times": {"this_property": ["Our DFT code, r²SCAN single point (12 atoms, 72 k-points): 6 s on 4 vCPUs (AMD EPYC).", "Our DFT code, HSE06 single point with band energies (12 atoms, 48 k-points, bands at 5 k-points): 41 s on 16 vCPUs (AMD EPYC).", "Our DFT code, r²SCAN single point with band energies (12 atoms, 160 k-points, bands at 4 k-points): 9 s on 4 vCPUs (AMD EPYC).", "Our DFT code, r²SCAN DFPT Γ-point phonons, permittivity and Born charges with their ground state (12 atoms, 72 k-points, further k-points of its own for the field's response): 25 s on 16 vCPUs (AMD EPYC).", "pydefect, finite-size charge corrections, 77 runs: 2 to 4 s each on 4 vCPUs, summing to 2.9 min.", "Its runs, timed or not, include those on the perfect crystal, and any on an element, but not those behind its hull of competing phases."]}}